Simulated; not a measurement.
{"formula": "CaSiO3", "space_group": "P2_1/c", "property": "point defect", "of": {"defect": "P on Si's site", "site": ["Si", "4e", 0.2306, 0.1584, 0.9075]}, "method": {"name": "DD-RSH-CAM supercell at one k-point, with the atoms held where r²SCAN left them after a search in PBEsol, and corrected for its size", "program": "VASP 6.6.1, with our DFT code for the band gap and the permittivities, and pydefect 0.10.1 for the correction", "known_error": "Seventeen donors' levels were 0.19 eV from measured ones on average, but the six deeper than 0.1 eV were 0.4 off and the worst 1.7."}, "notes": ["VASP then ran DD-RSH-CAM on four of the defect's structures and on the perfect cell, with the atoms held. Those are the states that were stable in r²SCAN or might become so, and the hybrid hasn't tested any other charge. The valence-band top is the perfect cell's highest level, moved by r²SCAN's step from its k-point to the true top, and the gap of 9.1 eV is DD-RSH-CAM's by our DFT code. DD-RSH-CAM's share of exact exchange falls from 100% at short range to 37% at long range, which is the inverse of the crystal's electronic permittivity, and is half way between at 0.3 Å.", "Only the nearest neighbours are listed, so longer bonds may be left out.", "In our tests on nine oxides of Zn, Cd or main-group metals, DD-RSH-CAM's gap was always wider than the measured one, by 0.7 eV on average. So this gap may be too wide, and levels may lie nearer one edge or both than is given.", "The remaining notes are on the crystal's structure and ground state.", "The gap in r²SCAN is typically 20 to 30% too narrow, by our tests."], "caution": "Some of these results are doubtful; see the notes after them.", "values": {"host_band_gap_eV": 9.12, "stable_charges": [1, -1], "transition_levels": [{"charges": "+1/-1", "above_valence_band_eV": 7.17, "below_conduction_band_eV": 1.95}]}, "structure": {"cell": {"a": 7.075, "b": 7.32, "c": 15.417, "beta": 95.51}, "sites": [["Ca", "4e", 0.0289, 0.1246, 0.2527], ["Ca", "4e", 0.2601, 0.6266, 0.5998], ["Ca", "4e", 0.2632, 0.1218, 0.602], ["Si", "4e", 0.2306, 0.1584, 0.9075], ["Si", "4e", 0.2306, 0.5924, 0.9076], ["Si", "4e", 0.4434, 0.6238, 0.3015], ["O", "4e", 0.0346, 0.6392, 0.8494], ["O", "4e", 0.0358, 0.1124, 0.8479], ["O", "4e", 0.2337, 0.1223, 0.0092], ["O", "4e", 0.2369, 0.6278, 0.0099], ["O", "4e", 0.2725, 0.1242, 0.39], ["O", "4e", 0.2997, 0.6238, 0.2144], ["O", "4e", 0.3299, 0.1253, 0.201], ["O", "4e", 0.4063, 0.6967, 0.8644], ["O", "4e", 0.4076, 0.0556, 0.8642]], "relaxed_in": "r²SCAN", "starting_structure": "a measured one from the Crystallography Open Database"}, "ground_state": {"method": "r²SCAN", "program": "our DFT code", "energy_above_hull_meV_per_atom": 0, "magnetic_order": "none"}, "notes_on_the_results": {"notes": ["Charges from +1 to −1 were calculated, in a supercell of 120 atoms whose images lie 10.2 Å apart. There, at one mean-value k-point, away from Γ, VASP relaxed 14 defect structures with PBEsol, and then, with r²SCAN, the best at each charge that the defect held. A relaxation stops, often at its first step in the second functional, once it is predicted to gain under 4 meV more in the first or 8 meV in the second, and that gain is counted. One that runs out of steps may have up to 50 meV left. The size correction (after Kumagai and Oba) uses a static permittivity of 6.8 to 7.3 by axis. Of three sites it is on the one that is lowest at a charge of +1, by 0.13 and 0.14 eV in PBEsol. Its other charges were started only there, and on another site its levels may differ.", "As the Fermi level rises through the gap, the defect's charge goes from +1 to −1. (+1/−1) lies 7.17 eV above the valence-band top and 1.95 eV below the conduction-band bottom. It takes more than one electron at once (negative U), and there the charge 0 lies 1.24 eV higher.", "Counting from the valence-band top, the study from r²SCAN's energies, in HSE06's gap of 6.7 eV, has (+1/−1) at 5.16 eV. That puts (+1/−1) 1.55 eV below HSE06's conduction-band bottom.", "At a charge of +1, it has 4 O at 1.50 to 1.57 Å, where Si had 4 O at 1.59 to 1.66 Å. At a charge of −1, it has 3 O at 1.54 to 1.67 Å, where Si had 4 O at 1.59 to 1.66 Å (of which 1 O is now 2.98 Å away), and lies 1.3 Å off the site.", "At a charge of −1, DD-RSH-CAM leaves a force of 1.0 eV/Å, net of any in the perfect cell, on an atom, so that state might gain up to some tenths of an eV by relaxing."]}, "run_times": {"this_property": ["Our DFT code, r²SCAN DFPT permittivity and Born charges with their ground state (60 atoms, 18 k-points, further k-points of its own for the field's response): 50 s on 16 vCPUs (AMD EPYC).", "Our DFT code, RPA@r²SCAN dielectric matrix at one q-point with its ground state (60 atoms, 2 k-points, 3,315 empty bands, 100 eV screening cutoff): 8.2 min on 16 vCPUs (AMD EPYC).", "Our DFT code, DD-RSH-CAM single point (60 atoms, 8 k-points): 3.6 min on 32 vCPUs (AMD EPYC).", "Our DFT code, DD-RSH-CAM's screened stand-in single point with band energies (60 atoms, 8 k-points, bands at 1 k-point): 3.6 min on 32 vCPUs (AMD EPYC).", "Our DFT code, r²SCAN single point (60 atoms, 18 k-points): 12 s on 16 vCPUs (AMD EPYC).", "Our DFT code, HSE06 single point with band energies (60 atoms, 8 k-points, bands at 1 k-point): 2.9 min on 32 vCPUs (AMD EPYC).", "Our DFT code, r²SCAN single point with band energies (60 atoms, 24 k-points, bands at 4 k-points): 21 s on 16 vCPUs (AMD EPYC).", "Our DFT code, r²SCAN DFPT Γ-point phonons, permittivity and Born charges with their ground state (60 atoms, 18 k-points, further k-points of its own for the field's response): 5.3 min on 16 vCPUs (AMD EPYC).", "pydefect, finite-size charge corrections, 20 runs: 2 to 4 s each on 4 vCPUs, summing to 57 s.", "Its runs, timed or not, include those on the perfect crystal, and the semilocal search for the defect's structures."]}}